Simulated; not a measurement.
{"formula": "Ba2MnAlS5", "space_group": "Cmc2_1", "property": "phonon spectrum", "method": {"name": "harmonic phonons by finite displacements in r²SCAN+rVV10", "program": "Our DFT code for the forces and phonopy 4.13 for the interpolation, with our own scripts for the force constants and sums", "known_error": "In our tests of r²SCAN, 11 of 136 crystals with a measured structure had an imaginary mode, and in 7 crystals whose lowest mode was at 20i to 73i cm⁻¹, VASP's lay within 9 cm⁻¹ of it."}, "notes": ["The force constants are from frozen waves at 6 distinct wavevectors, on a superlattice that is at least 7 Å across.", "The band gap in r²SCAN+rVV10 is too small for Born charges, so the LO–TO splitting is left out near Γ, and the top of each band of modes may be too low. So may the highest frequency, and any gap between the bands may be too wide or not be real.", "The zone's boundary is listed only where a wave doubles the cell.", "The dispersion's lines are in the reciprocal axes of the conventional cell, and run from Γ up to the wave that doubles the primitive cell. A point with * is interpolated, which is least sure for the lowest branches, and can make a real mode imaginary. On a superlattice under 10 Å across, a low mode with * can be off by half or more, as one was in our test of HfVGe. Without the LO–TO splitting, its longitudinal modes may be too low at ζ = 0, and any interpolated point is less sure.", "A negative frequency is an imaginary one.", "Wavevectors q are in the reciprocal axes of the conventional cell. After ≡ comes the shortest equivalent one.", "The remaining notes are on the crystal's structure and ground state.", "r²SCAN+rVV10 can choose the wrong magnetic order, or give one to a crystal that really has none."], "caution": "Some of these results are doubtful; see the notes after them.", "structure": {"cell": {"a": 3.962, "b": 17.567, "c": 12.552}, "sites": [["Ba", "4a", 0, 0.119, 0], ["Ba", "4a", 0, 0.137, 0.3768], ["Mn", "4a", 0, 0.2094, 0.6622], ["Al", "4a", 0, 0.4297, 0.2504], ["S", "4a", 0, 0.0652, 0.6504], ["S", "4a", 0, 0.291, 0.0434], ["S", "4a", 0, 0.3105, 0.3117], ["S", "4a", 0, 0.3391, 0.6835], ["S", "4a", 0, 0.5015, 0.3937]], "relaxed_in": "r²SCAN+rVV10", "starting_structure": "a calculated one from the Alexandria database"}, "values": {"has_imaginary_modes": true, "most_imaginary_frequency_cm-1": -126, "most_imaginary_at": "q = (1, 0, 0) ≡ (0, 1, 0)", "highest_frequency_cm-1": 497, "optical_frequencies_at_gamma_cm-1": [-126, -107, 47, 59, 60, 69, 73, 82, 86, 86, 89, 90, 98, 98, 103, 117, 120, 135, 141, 145, 145, 151, 155, 169, 177, 185, 187, 193, 194, 198, 200, 200, 203, 213, 220, 228, 229, 236, 247, 256, 263, 311, 312, 319, 322, 350, 351, 451, 452, 482, 495], "frequencies_at_zone_boundary_cm-1": {"q = (1, 0, 0) ≡ (0, 1, 0)": [-126, -106, 26, 43, 48, 48, 51, 57, 72, 73, 79, 83, 87, 91, 92, 94, 95, 103, 114, 127, 139, 141, 144, 146, 154, 160, 171, 173, 178, 186, 192, 194, 199, 200, 201, 201, 209, 223, 224, 228, 239, 245, 253, 257, 311, 319, 330, 330, 350, 351, 452, 456, 486, 497], "q = (0, 0, 1/2)": [-118, -118, 28, 28, 47, 47, 54, 54, 73, 73, 76, 76, 79, 79, 93, 93, 108, 108, 120, 120, 143, 143, 143, 143, 150, 150, 173, 173, 186, 186, 194, 194, 200, 200, 201, 201, 220, 220, 228, 228, 237, 237, 261, 261, 310, 310, 322, 322, 351, 351, 452, 452, 490, 490], "q = (1, 0, 1/2) ≡ (0, 1, 1/2)": [-117, -117, 37, 37, 59, 59, 59, 59, 66, 66, 73, 73, 88, 88, 95, 95, 100, 100, 121, 121, 140, 140, 145, 145, 156, 156, 172, 172, 183, 183, 193, 193, 200, 200, 201, 201, 219, 219, 228, 228, 235, 235, 259, 259, 314, 314, 330, 330, 351, 351, 453, 453, 492, 492], "q = (1/2, 1/2, 0)": [33, 37, 59, 60, 71, 71, 76, 77, 84, 84, 92, 93, 107, 108, 113, 116, 126, 131, 136, 137, 144, 145, 171, 175, 176, 177, 192, 196, 198, 200, 204, 204, 218, 219, 229, 230, 233, 233, 239, 240, 244, 246, 252, 252, 299, 300, 334, 336, 368, 371, 425, 425, 472, 473], "q = (1/2, 1/2, 1/2)": [39, 39, 58, 58, 71, 71, 76, 76, 84, 84, 92, 92, 106, 106, 115, 115, 129, 129, 138, 138, 143, 143, 172, 172, 178, 178, 193, 193, 199, 199, 204, 204, 218, 218, 230, 230, 235, 235, 236, 236, 246, 246, 252, 252, 300, 300, 335, 335, 370, 370, 425, 425, 472, 472]}, "dispersion_cm-1": {"(ζ, 0, 0)": {"ζ = 0": [-126, -107, 0, 0, 0, 47, 59, 60, 69, 73, 82, 86, 86, 89, 90, 98, 98, 103, 117, 120, 135, 141, 145, 145, 151, 155, 169, 177, 185, 187, 193, 194, 198, 200, 200, 203, 213, 220, 228, 229, 236, 247, 256, 263, 311, 312, 319, 322, 350, 351, 451, 452, 482, 495], "ζ = 1/2*": [34, 37, 59, 59, 71, 71, 76, 77, 83, 84, 92, 94, 107, 107, 112, 116, 125, 132, 136, 138, 143, 146, 171, 174, 176, 176, 192, 195, 198, 201, 204, 205, 218, 218, 229, 230, 233, 234, 239, 239, 244, 246, 252, 252, 299, 300, 335, 336, 368, 371, 425, 425, 472, 473], "ζ = 1": [-126, -106, 26, 43, 48, 48, 51, 57, 72, 73, 79, 83, 87, 91, 92, 94, 95, 103, 114, 127, 139, 141, 144, 146, 154, 160, 171, 173, 178, 186, 192, 194, 199, 200, 201, 201, 209, 223, 224, 228, 239, 245, 253, 257, 311, 319, 330, 330, 350, 351, 452, 456, 486, 497]}, "(0, ζ, 0)": {"ζ = 0": [-126, -107, 0, 0, 0, 47, 59, 60, 69, 73, 82, 86, 86, 89, 90, 98, 98, 103, 117, 120, 135, 141, 145, 145, 151, 155, 169, 177, 185, 187, 193, 194, 198, 200, 200, 203, 213, 220, 228, 229, 236, 247, 256, 263, 311, 312, 319, 322, 350, 351, 451, 452, 482, 495], "ζ = 1/2*": [-126, -106, 19, 25, 37, 48, 57, 61, 64, 72, 80, 86, 88, 88, 89, 97, 99, 106, 111, 126, 136, 143, 144, 146, 152, 157, 169, 175, 182, 186, 192, 194, 198, 200, 201, 202, 210, 222, 224, 231, 237, 246, 255, 258, 310, 317, 324, 326, 350, 351, 451, 454, 484, 496], "ζ = 11/12*": [-126, -106, 25, 43, 44, 51, 51, 57, 72, 72, 79, 83, 87, 91, 91, 95, 96, 103, 114, 127, 139, 141, 144, 146, 154, 160, 171, 173, 178, 186, 192, 194, 199, 200, 201, 201, 209, 223, 224, 229, 239, 245, 253, 257, 311, 319, 329, 330, 350, 351, 451, 456, 485, 497], "ζ = 1": [-126, -106, 26, 43, 48, 48, 51, 57, 72, 73, 79, 83, 87, 91, 92, 94, 95, 103, 114, 127, 139, 141, 144, 146, 154, 160, 171, 173, 178, 186, 192, 194, 199, 200, 201, 201, 209, 223, 224, 228, 239, 245, 253, 257, 311, 319, 330, 330, 350, 351, 452, 456, 486, 497]}, "(0, 0, ζ)": {"ζ = 0": [-126, -107, 0, 0, 0, 47, 59, 60, 69, 73, 82, 86, 86, 89, 90, 98, 98, 103, 117, 120, 135, 141, 145, 145, 151, 155, 169, 177, 185, 187, 193, 194, 198, 200, 200, 203, 213, 220, 228, 229, 236, 247, 256, 263, 311, 312, 319, 322, 350, 351, 451, 452, 482, 495], "ζ = 1/4*": [-124, -110, 14, 26, 28, 41, 62, 63, 66, 74, 77, 83, 84, 84, 87, 97, 103, 107, 119, 119, 138, 142, 145, 145, 150, 153, 170, 176, 185, 187, 193, 194, 199, 200, 200, 202, 215, 221, 228, 229, 235, 243, 258, 263, 310, 311, 320, 322, 350, 351, 451, 452, 485, 494], "ζ = 1/2": [-118, -118, 28, 28, 47, 47, 54, 54, 73, 73, 76, 76, 79, 79, 93, 93, 108, 108, 120, 120, 143, 143, 143, 143, 150, 150, 173, 173, 186, 186, 194, 194, 200, 200, 201, 201, 220, 220, 228, 228, 237, 237, 261, 261, 310, 310, 322, 322, 351, 351, 452, 452, 490, 490]}}, "density_of_states": {"bin_width_cm-1": 25, "percent_of_modes": [1, 4, 9, 11, 8, 8, 6, 10, 10, 11, 3, 1, 5, 2, 4, 0, 0, 3, 2, 3], "percent_imaginary": 1.6}, "mean_frequency_cm-1": null, "zero_point_energy_meV_per_atom": null, "vibrational_entropy_J_per_K_mol_atoms": null, "isochoric_heat_capacity_J_per_K_mol_atoms": null}, "ground_state": {"method": "r²SCAN+rVV10", "program": "our DFT code", "energy_above_hull_meV_per_atom": 82, "magnetic_order": "antiferromagnetic"}, "notes_on_the_results": {"notes": ["With so small a gap the electrons are smeared by 0.15 eV, as a metal's are, which can put some of them across it.", "There are imaginary modes at 4 of the 6 wavevectors that were calculated. The lowest calculated mode is 126i cm⁻¹ at the zone-boundary point q = (1, 0, 0) ≡ (0, 1, 0). It has 95% of its kinetic energy on S, and moves the atoms mostly along a. S moves furthest. So the crystal would distort at 0 K, unless zero-point motion prevents it. Heat can make such a structure stable, which harmonic phonons can't show.", "The sums over the modes don't count as values, since they need every mode to be real. With every imaginary mode, which is 1.6% of all, taken as a real one of the same size, the sums over the zone give a mean frequency of 192 cm⁻¹, a zero-point energy of 35.7 meV per atom, and at 298 K an entropy of 32.7 and a heat capacity of 22.8 J/(K·mol of atoms). The lowest gap in the spectrum runs from 263 to 299 cm⁻¹.", "The forces are those of its calculated antiferromagnetic order at 0 K.", "The remaining notes are on the crystal's structure and ground state.", "Calculated moments can open a gap as narrow as this crystal's in one that is really a metal, as r²SCAN's do in TaSe₂, though a real gap may also be wider."]}, "run_times": {"this_property": ["Our DFT code, r²SCAN+rVV10 single point, 145 runs (spin-polarised): from 26 s (18 atoms, 128 k-points) to 4.3 min (36 atoms, 64 k-points) on 16 vCPUs, summing to 3.4 h.", "phonopy, phonon spectrum and thermal properties from given force constants (18 atoms): 2 s on 4 vCPUs (Intel Xeon).", "phonopy, phonon density of states from given force constants (18 atoms): 2 s on 4 vCPUs (Intel Xeon).", "phonopy, phonon dispersion from given force constants (18 atoms): 1 s on 4 vCPUs (Intel Xeon).", "Together these used 54 vCPU-hours."]}}